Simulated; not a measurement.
{"formula": "ZnInBrCl2", "space_group": "P2_1/m", "property": "band gap", "method": {"name": "HSE06, without phonons or spin–orbit coupling, but for the values that name the coupling", "program": "dft", "known_error": "In our tests on 31 oxides and halides of Zn, Cd, Ga, In, Ge, Sn or Sb, HSE06's gap was nearly always narrower than the measured one, by 0.55 eV on average."}, "notes": ["HSE06's band edges were sought on its k-mesh, at points where the ground state's bands lie at or near their edges, and where its own levels pointed to a narrower gap. So a place that symmetry doesn't fix is usually taken from those bands, and is only rough.", "Coordinates of k are in the reciprocal axes of the conventional cell."], "caution": "The crystal's structure or ground state is in some doubt; see the notes after the results.", "values": {"band_gap_eV": 3.81, "gap_type": "indirect, but nearly direct", "valence_top_at": "near k = (0.42, 0, −0.3)", "conduction_bottom_at": "near k = (0.5, 0, −0.33)", "least_direct_gap_eV": 3.82, "least_direct_gap_at": "near k = (0.46, 0, −0.3)", "band_gap_with_spin_orbit_eV": 3.77}, "structure": {"cell": {"a": 7.607, "b": 5.281, "c": 6.98, "beta": 103.82}, "sites": [["Zn", "2e", 0.0374, 0.25, 0.1881], ["In", "2e", 0.4048, 0.25, 0.7915], ["Br", "2e", 0.3496, 0.25, 0.3448], ["Cl", "2e", 0.8074, 0.25, 0.3316], ["Cl", "2e", 0.979, 0.25, 0.8511]], "relaxed_in": "r²SCAN+rVV10", "starting_structure": "a calculated one from the Alexandria database"}, "ground_state": {"method": "r²SCAN+rVV10", "program": "dft", "energy_above_hull_meV_per_atom": 31, "band_gap_eV": 3.31, "magnetic_order": "none"}, "notes_on_the_results": {"notes": ["At their nearest, the two edges' k-points lie 0.07 Å⁻¹ apart.", "The gap with spin–orbit coupling is HSE06's, less the 0.04 eV that the coupling takes from the gap in r²SCAN on this structure.", "The remaining notes are on the crystal's structure and ground state.", "The crystal's relaxation moved far from the starting structure."]}, "run_times": {"this_property": ["HSE06 single point with band energies (10 atoms, 18 k-points, bands at 11 k-points): 18 s on 16 vCPUs (Intel Xeon).", "r²SCAN single point, 2 runs (10 atoms): 12 s (36 k-points) and 17 s (144 k-points) on 4 vCPUs (Intel Xeon).", "r²SCAN single point with band energies (10 atoms, 36 k-points, bands at 97 k-points): 7 s on 16 vCPUs (Intel Xeon).", "r²SCAN single point with band energies, 3 runs (10 atoms, 36 k-points): from 12 s (bands at 10 k-points) to 16 s (bands at 25 k-points) on 4 vCPUs (Intel Xeon), summing to 43 s.", "r²SCAN+SOC single point with band energies (10 atoms, 36 k-points, with a search for the band edges over many further k-points): 10 s on 16 vCPUs (Intel Xeon).", "Together these used 14 vCPU-minutes.", "Of these, the runs added for a study of the band edges with spin–orbit coupling (methods run: r²SCAN, r²SCAN+SOC) used 9.3 vCPU-minutes.", "A calculation may also rest on runs that weren't added for it."]}}